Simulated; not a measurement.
{"formula": "(H3O)(HF)F", "space_group": "P2_1/c", "property": "electric field gradients and quadrupole couplings", "method": {"name": "r²SCAN+rVV10", "program": "dft", "known_error": "In our tests on 74 crystals, 83 quadrupole couplings of various elements lay typically 10% from the measured ones, and within 25% four times in five, though small ones can be far off."}, "notes": ["The gradients are for atoms at rest. Vzz is the tensor's principal value of largest size. A coupling is the size of eQVzz/h, for the isotope's tabulated quadrupole moment Q (Stone, IAEA, INDC(NDS)-0833, 2021). A site's number counts its element's sites in the structure's order.", "Our tests had no ²H. Where water or a CH₃, NH₃ or NH₄ group turns, a measured coupling is an average, and can be far smaller.", "The remaining notes are on the crystal's structure and ground state.", "In a crystal of molecules, the gap in r²SCAN+rVV10 was typically 35 to 45% narrower than by G₀W₀ in our tests."], "values": {"sites": {"O": {"Vzz_1e21_V_per_m2": -13.1, "asymmetry": 0.13, "Vzz_axis": "at 72° to the line to its nearest atom, an H", "isotope": "17O", "quadrupole_coupling_size_MHz": 8.1, "highest_NQR_line_MHz": 2.42}, "H1": {"Vzz_1e21_V_per_m2": 1.96, "asymmetry": 0.19, "isotope": "2H", "quadrupole_coupling_size_MHz": 0.135, "highest_NQR_line_MHz": 0.108}, "H2": {"Vzz_1e21_V_per_m2": 2.16, "asymmetry": 0.14, "isotope": "2H", "quadrupole_coupling_size_MHz": 0.15, "highest_NQR_line_MHz": 0.118}, "H3": {"Vzz_1e21_V_per_m2": 2.72, "asymmetry": 0.14, "isotope": "2H", "quadrupole_coupling_size_MHz": 0.188, "highest_NQR_line_MHz": 0.148}, "H4": {"Vzz_1e21_V_per_m2": 1.85, "asymmetry": 0.02, "isotope": "2H", "quadrupole_coupling_size_MHz": 0.128, "highest_NQR_line_MHz": 0.097}, "F1": {"Vzz_1e21_V_per_m2": -6.63, "asymmetry": 0.49}, "F2": {"Vzz_1e21_V_per_m2": 16.0, "asymmetry": 0.26}}}, "structure": {"cell": {"a": 3.266, "b": 5.936, "c": 11.031, "beta": 97.35}, "sites": [["O", "4e", 0.0365, 0.1497, 0.3773], ["H", "4e", 0.111, 0.7054, 0.6544], ["H", "4e", 0.1769, 0.0793, 0.3092], ["H", "4e", 0.2403, 0.1864, 0.45], ["H", "4e", 0.4567, 0.1297, 0.1192], ["F", "4e", 0.3377, -0.0119, 0.2015], ["F", "4e", 0.4371, 0.7329, 0.4425]], "relaxed_in": "r²SCAN+rVV10", "starting_structure": "a measured one, of the deuterated compound, from the Crystallography Open Database"}, "ground_state": {"method": "r²SCAN+rVV10", "program": "dft", "energy_above_hull_meV_per_atom": 0, "magnetic_order": "none"}, "notes_on_the_results": {"notes": ["Among the atoms of O, Vzz lies along 2 different directions.", "By Löwdin's projections, O's p orbital along the axis of Vzz holds 1.91 electrons, and the two across it 1.53 each on average. These counts move charge from anions to cations, so they compare only between sites with like neighbours, and to about 0.03 electron. In our tests such counts followed large changes of a gradient, but not always those of about 10%.", "The remaining notes are on the crystal's structure and ground state.", "Its volume ends 10% smaller than in the measured structure from which it began. The calculation leaves out thermal and zero-point expansion."]}, "run_times": {"this_property": ["r²SCAN+rVV10 single point with electric field gradients (28 atoms, 192 k-points): 7 s on 16 vCPUs (Intel Xeon).", "r²SCAN+rVV10 single point (28 atoms, 192 k-points): 16 s on 16 vCPUs (Intel Xeon).", "Together these used 6.1 vCPU-minutes."]}}